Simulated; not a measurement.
{"formula": "Pd8Ge", "space_group": "I4/mmm", "property": "relaxed structure and formation energy", "method": {"name": "r²SCAN", "program": "dft", "known_error": "On alloys and other crystals with few anions or none in our tests, it missed measured formation enthalpies by 0.05 eV per atom and volumes by 1.5% on average. Its competing phases and elements may have used one too. Put on one zero, their energies agreed within 0.13 meV per atom in nine of ten, but about one magnetic run in fifty ended in another state."}, "notes": ["A learned potential took the relaxation's first steps, and DFT finished it. No distortion of lower symmetry was looked for, except any that an order of spins or orbitals brings, so the crystal may be unstable against one.", "The hull is built from a list of measured and predicted phases of these elements, in the same method. Most of those were relaxed by a learned potential and then loosely by DFT, which in a few left the potential's cell as it was.", "In our tests the cohesive energies of 22 transition metals missed by 0.4 eV per atom on average, and a compound carries its elements' errors in proportion.", "The states at the Fermi level are averaged over about 0.1 eV.", "A label such as Pd1 counts that element's sites, in the structure's order.", "The formation energy is relative to fcc Pd (ferromagnetic in r²SCAN, unlike the real metal; the moments lower it by about 10 meV per atom) and diamond Ge.", "Our list of phases has no other structure of this formula, so none was compared."], "values": {"formation_energy_eV_per_atom": -0.164, "energy_above_hull_meV_per_atom": 42, "cohesive_energy_eV_per_atom": 4.24, "band_gap_eV": 0.0, "states_at_fermi_level_per_eV_per_atom": 1.16, "unenhanced_sommerfeld_coefficient_mJ_per_K2_per_mol_of_atoms": 2.74, "density_g_per_cm3": 11.51, "volume_Å3_per_atom": 14.81, "magnetic_order": "none", "dimensions_of_bonding": 3, "is_polar": false, "nearest_neighbours_Å": {"Pd–Pd": 2.7, "Pd–Ge": 2.72}, "neighbours": {"Pd1": "10 Pd at 2.70 to 2.81 Å and 2 Ge at 2.74 Å [cuboctahedron]", "Pd2": "1 Ge at 2.72 Å and 11 Pd (4 at 2.75, 2 at 2.77 and 5 at 2.79 Å) [cuboctahedron]", "Ge": "12 Pd (4 at 2.72 and 8 at 2.74 Å) [cuboctahedron]"}, "shortest_distances_of_other_pairs_Å": {"Ge–Ge": 3.93}, "lowest_mixture_of_other_formulas": [{"formula": "Pd5Ge", "space_group": "C2/m", "share_of_atoms": 0.667, "formation_energy_eV_per_atom": -0.31, "structure_is_from": "the Materials Project"}, {"formula": "Pd", "share_of_atoms": 0.333}], "energy_above_that_mixture_meV_per_atom": 42}, "structure": {"cell": {"a": 8.233, "c": 3.933}, "sites": [["Pd", "8h", 0.3361, 0.3361, 0], ["Pd", "8i", 0.3305, 0, 0], ["Ge", "2a", 0, 0, 0]], "relaxed_in": "r²SCAN", "before_relaxation": {"source": "a calculated one from the Alexandria database", "space_group": "I4/mmm", "cell": {"a": 8.289, "c": 3.992}, "sites": [["Pd", "8h", 0.3357, 0.3357, 0], ["Pd", "8i", 0.3299, 0, 0], ["Ge", "2a", 0, 0, 0]]}}, "notes_on_the_results": {"notes": ["The relaxed crystal is itself among the listed phases, one from Alexandria.", "No lower state came from starting with parallel or opposed spins. The first, coarse run had moments, which died in the relaxation."]}, "run_times": {"relaxation_and_ground_state": ["The learned potential PET-MAD, first guess at the structure, which DFT may not use (9 atoms): 10 s on 4 vCPUs (Intel Xeon).", "r²SCAN single point, 7 runs (9 atoms): from 8 s (81 k-points, spin-polarised) to 17 s (320 k-points, spin-polarised, light settings) on 4 vCPUs (AMD EPYC), summing to 90 s.", "r²SCAN single point, 5 runs (spin-polarised, light settings): from 6 s (18 atoms, 160 k-points) to 13 s (9 atoms, 320 k-points) on 16 vCPUs (AMD EPYC), summing to 47 s.", "r²SCAN relaxation, 2 runs (9 atoms, 320 k-points, spin-polarised, 4 steps): 11 to 12 s each on 16 vCPUs (AMD EPYC).", "r²SCAN single point with band energies (9 atoms, 320 k-points, bands at 159 k-points): 22 s on 4 vCPUs (AMD EPYC).", "Together these used 27 vCPU-minutes."]}}